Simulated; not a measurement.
{"formula": "Na3Li2I3Br2", "space_group": "I4/mmm", "property": "orbital make-up of the electronic states", "method": {"name": "r²SCAN+rVV10, with Löwdin's projections of the states", "program": "our DFT code", "known_error": "In our tests on 61 crystals, our DFT code and VASP agreed within 0.05 eV on a centre and 1 point on a share nine times in ten, but another choice of orbitals often changes a share by 10 to 60% of itself, and typically moves a centre by 0.1 eV, or by 0.3 for an early metal's d and 0.7 for a metal's p."}, "notes": ["Our DFT code projects the states on free atoms' orbitals, made orthogonal by Löwdin's method, and our own script averages over energy, so counts and shares are approximate.", "A shell's centre is the mean energy of the middle 80% of its filled states, over all its element's atoms, and its marks are the means around their 10% and 90% points. Its count includes its share of the bonds, so a formally empty shell has one too.", "Energies are from the valence-band top, and states are counted down to −17 eV. A shell may have gaps between its marks, so its centre is a mean and needn't be a level. Weight in a distant band can pull a mark far out, and the centre too.", "The shares of the highest filled and the lowest empty state are means over any states that are degenerate with them. Those within 0.3 eV can differ, since a flatter band nearby can outweigh that state.", "These states are calculated without spin–orbit coupling, which would split Br 4p and I 5p.", "The remaining notes are on the crystal's structure and ground state.", "The gap of a halide in r²SCAN+rVV10 is typically 25 to 35% too narrow, by our tests.", "With spin–orbit coupling a gap in r²SCAN+rVV10 is usually too narrow, so it needn't be nearer the real one than the gap without."], "caution": "Some of these results are doubtful; see the notes after them.", "structure": {"cell": {"a": 4.538, "c": 28.734}, "sites": [["Na", "2a", 0, 0, 0], ["Na", "4e", 0, 0, 0.392], ["Li", "4d", 0, 0.5, 0.25], ["I", "2b", 0, 0, 0.5], ["I", "4e", 0, 0, 0.1137], ["Br", "4e", 0, 0, 0.2884]], "relaxed_in": "r²SCAN+rVV10", "starting_structure": "a calculated one from the Alexandria database"}, "values": {"filled_shells": {"I 5p": {"electrons_per_atom": 5.7, "centre_eV": -0.76, "lower_mark_eV": -1.7, "upper_mark_eV": -0.2}, "Br 4p": {"electrons_per_atom": 5.7, "centre_eV": -2.76, "lower_mark_eV": -3.5, "upper_mark_eV": -2.0}}, "shares_within_0.3_eV_of_the_valence_band_top_percent": {"I 5p": 98, "Br 4p": 1, "the rest": 1}, "shares_within_0.3_eV_of_the_conduction_band_bottom_percent": {"I 5p": 2, "Br 4p": 1, "the rest": 97}, "shares_of_the_highest_filled_state_percent": {"I 5p": 99, "Br 4p": 1, "the rest": 1}, "shares_of_the_lowest_empty_state_percent": {"the rest": 100}}, "ground_state": {"method": "r²SCAN+rVV10", "program": "our DFT code", "energy_above_hull_meV_per_atom": 37, "magnetic_order": "none"}, "notes_on_the_results": {"notes": ["The rest of the states lies in shells that aren't named, such as most elements' outer s, or in no orbital, as between the atoms. At the conduction-band bottom it is so large that the named shells are a poor description. Most metals' empty p shells aren't projected on, so their neighbours' counts and shares take in part of that weight."]}, "run_times": {"this_property": ["Our DFT code, r²SCAN+rVV10 single point with density of states (10 atoms, 6×6×6 k-mesh, 13×13×13 k-mesh for the density of states): 12 s on 16 vCPUs (AMD EPYC)."]}}